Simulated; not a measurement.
{"formula": "SrMg2BiSb", "space_group": "P3m1", "property": "second-order optical susceptibility", "method": {"name": "r²SCAN perturbation theory to third order, for the electrons at low frequency with the ions held, on the structure from r²SCAN+rVV10", "program": "The DFT code, with our own scripts for the figures over directions", "known_error": "In our tests on CdTe, ZnGeP₂, GaAs and ZnO, whose gaps in r²SCAN are under 1.5 eV, the largest entries were 1.2, 1.2, 1.35 and 3.2 times those measured with infrared light (ZnO's by Zu et al., arXiv:2304.14532), and a smaller entry was far rougher."}, "notes": ["The response has local fields but no excitons, and keeps r²SCAN's own gap, which is about 1.4 eV on its k-mesh, though a mesh can miss the band edges.", "d is half of χ⁽²⁾, in Voigt's notation with x along a and z along c. Symmetry, and Kleinman's at low frequency, gives the entries that aren't listed, and all change sign in the inverted crystal.", "A powder's d is Kurtz and Perry's root mean square over orientations, which ignores phase matching. The largest d is a size, without its sign.", "If spin–orbit coupling, which this response leaves out, makes the real gap narrower than r²SCAN's is without it, the electrons' response is probably larger.", "The tests that give the known error had no compound of Bi.", "The remaining notes are on the crystal's structure and ground state.", "Without spin–orbit coupling, the gap in r²SCAN+rVV10 of a compound of Pb, Bi or Po can be far wider than the real one, as it is in PbTe and Bi₂Te₃.", "With spin–orbit coupling a gap in r²SCAN+rVV10 is usually too narrow, so it needn't be nearer the real one than the gap without."], "structure": {"cell": {"a": 4.753, "c": 7.875}, "sites": [["Sr", "1a", 0, 0, 0], ["Mg", "1b", "1/3", "2/3", 0.3668], ["Mg", "1c", "2/3", "1/3", 0.6203], ["Bi", "1b", "1/3", "2/3", 0.743], ["Sb", "1c", "2/3", "1/3", 0.2532]], "relaxed_in": "r²SCAN+rVV10", "starting_structure": "a calculated one from the Open Quantum Materials Database"}, "values": {"powder_d_pm_per_V": 9.26, "largest_d_with_pump_and_harmonic_polarised_alike_pm_per_V": 17.6, "light_polarised_for_that_d": "along c", "d_pm_per_V": {"d33": -17.6, "d22": -4.47, "d31": -2.87}, "refractive_indices_for_light_polarised": {"across c": 3.048, "along c": 3.047}, "miller_ratio_pm_per_V": 0.016}, "ground_state": {"method": "r²SCAN+rVV10", "program": "dft", "energy_above_hull_meV_per_atom": 2, "magnetic_order": "none"}, "notes_on_the_results": {"notes": ["Miller's ratio is the powder's d over the cube of the mean linear susceptibility. The run bounds its own numerical error at 0.02 pm/V in an entry of d."]}, "run_times": {"this_property": ["r²SCAN DFPT Raman tensors and χ⁽²⁾ with their ground state (5 atoms, 75 k-points, 1,152-point k-mesh for the density and further k-points of its own for the field's response): 3.5 min on 16 vCPUs (AMD EPYC)."]}}